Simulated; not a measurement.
{"formula": "Cu2ZnGeTe4", "space_group": "I-4", "property": "phonon spectrum", "method": {"name": "harmonic phonons by finite displacements in r²SCAN+rVV10", "program": "The DFT code for the forces and phonopy 4.13 for the interpolation, with our own scripts for the force constants and sums", "known_error": "In our tests on crystals that r²SCAN makes metals without moments, the entropy at 298 K was typically 2% from the measured one and at worst 13% too low (13 crystals), the highest optical frequency at Γ, without any longitudinal shift, typically 4% and at worst 14% (14), and the zone's boundary wasn't tested."}, "notes": ["The force constants are from frozen waves at 4 distinct wavevectors, on a superlattice that is at least 11 Å across.", "The electrons are smeared by 0.15 eV, which weakens any anomaly that comes from the Fermi surface.", "The sums over the modes are given whether or not the crystal survives to each temperature, and leave out anharmonicity, thermal expansion and the electrons' part.", "The k-points can move a metal's low modes far: in our tests a denser mesh raised one by half in one metal, and made a large imaginary one real in another.", "An instability that the Fermi surface causes between the calculated wavevectors could be missed, as could a weak one to a uniform strain.", "The Debye temperature is that of a Debye spectrum with the same mean frequency, and can lie far from the usual one, which rests on the sound waves.", "The dispersion's lines are in the reciprocal axes of the conventional cell, and run from Γ up to the wave that doubles the primitive cell. A point with * is interpolated, which is least sure for the lowest branches, and can make a real mode imaginary.", "Wavevectors q are in the reciprocal axes of the conventional cell.", "The values leave out spin–orbit coupling.", "The remaining notes are on the crystal's structure and ground state.", "r²SCAN+rVV10 puts Cu's and Ag's filled d levels too high, so such a compound's gap is typically 0.6 to 1.1 eV too narrow, and can close."], "caution": "Some of these results are doubtful; see the notes after them.", "structure": {"cell": {"a": 5.991, "c": 11.923}, "sites": [["Cu", "2a", 0, 0, 0], ["Cu", "2c", 0, 0.5, 0.25], ["Zn", "2b", 0, 0, 0.5], ["Ge", "2d", 0, 0.5, 0.75], ["Te", "8g", 0.239, 0.2491, 0.1236]], "relaxed_in": "r²SCAN+rVV10", "starting_structure": "a calculated one from the Materials Project"}, "values": {"has_imaginary_modes": false, "highest_frequency_cm-1": 223, "optical_frequencies_at_gamma_cm-1": [55, 55, 72, 76, 76, 83, 131, 138, 150, 150, 150, 160, 175, 177, 177, 187, 187, 191, 212, 212, 218], "frequencies_at_zone_boundary_cm-1": {"q = (1/2, 1/2, 0)": [40, 43, 43, 44, 47, 53, 72, 76, 113, 118, 133, 139, 157, 159, 165, 173, 178, 180, 186, 188, 188, 215, 219, 220], "q = (0, 0, 1)": [44, 44, 52, 52, 57, 58, 58, 63, 91, 99, 145, 153, 154, 154, 168, 177, 177, 180, 186, 186, 187, 220, 220, 223], "q = (1/2, 0, 1/2)": [48, 50, 58, 59, 62, 67, 80, 80, 97, 103, 125, 131, 154, 159, 164, 175, 177, 180, 182, 190, 194, 209, 217, 221]}, "dispersion_cm-1": {"(ζ, 0, 0)": {"ζ = 0": [0, 0, 0, 55, 55, 72, 76, 76, 83, 131, 138, 150, 150, 150, 160, 175, 177, 177, 187, 187, 191, 212, 212, 218], "ζ = 1/4*": [29, 34, 49, 59, 60, 64, 71, 78, 84, 126, 130, 141, 155, 156, 158, 174, 177, 178, 184, 189, 193, 212, 215, 215], "ζ = 1/2*": [49, 52, 53, 54, 70, 73, 76, 77, 93, 115, 115, 135, 152, 160, 165, 175, 178, 179, 183, 190, 193, 209, 217, 221], "ζ = 3/4*": [48, 51, 55, 57, 59, 64, 64, 69, 97, 103, 128, 142, 153, 161, 168, 177, 178, 180, 184, 188, 190, 216, 220, 221], "ζ = 1": [44, 44, 52, 52, 57, 58, 58, 63, 91, 99, 145, 153, 154, 154, 168, 177, 177, 180, 186, 186, 187, 220, 220, 223]}, "(ζ, ζ, 0)": {"ζ = 0": [0, 0, 0, 55, 55, 72, 76, 76, 83, 131, 138, 150, 150, 150, 160, 175, 177, 177, 187, 187, 191, 212, 212, 218], "ζ = 1/8*": [18, 22, 38, 55, 60, 65, 72, 77, 83, 129, 134, 144, 153, 154, 158, 174, 177, 177, 186, 187, 192, 213, 213, 216], "ζ = 1/4*": [32, 43, 54, 56, 58, 70, 71, 74, 78, 130, 131, 137, 154, 158, 159, 175, 177, 178, 185, 188, 193, 214, 215, 216], "ζ = 3/8*": [41, 46, 47, 52, 55, 57, 63, 80, 97, 127, 132, 136, 155, 159, 163, 175, 177, 179, 185, 188, 191, 215, 217, 219], "ζ = 1/2": [40, 43, 43, 44, 47, 53, 72, 76, 113, 118, 133, 139, 157, 159, 165, 173, 178, 180, 186, 188, 188, 215, 219, 220]}, "(0, 0, ζ)": {"ζ = 0": [0, 0, 0, 55, 55, 72, 76, 76, 83, 131, 138, 150, 150, 150, 160, 175, 177, 177, 187, 187, 191, 212, 212, 218], "ζ = 1/4*": [14, 14, 26, 55, 55, 70, 74, 74, 80, 133, 139, 144, 151, 151, 164, 176, 177, 177, 187, 187, 190, 213, 213, 219], "ζ = 1/2*": [27, 27, 51, 54, 54, 64, 68, 68, 73, 129, 139, 146, 152, 152, 167, 177, 177, 178, 186, 186, 189, 216, 216, 221], "ζ = 3/4*": [39, 39, 52, 52, 59, 62, 62, 66, 74, 114, 143, 151, 154, 154, 168, 177, 177, 180, 186, 186, 187, 219, 219, 223], "ζ = 1": [44, 44, 52, 52, 57, 58, 58, 63, 91, 99, 145, 153, 154, 154, 168, 177, 177, 180, 186, 186, 187, 220, 220, 223]}}, "density_of_states": {"bin_width_cm-1": 20, "percent_of_modes": [0, 2, 18, 14, 2, 4, 10, 8, 16, 14, 10, 2]}, "mean_frequency_cm-1": 132, "mean_frequency_by_element_cm-1": {"Cu": 131, "Zn": 142, "Ge": 175, "Te": 118}, "debye_temperature_of_the_mean_frequency_K": 253, "widest_gap_cm-1": 15, "branch_groups": [{"branches": 21, "range_cm-1": [0, 194], "kinetic_energy_percent": {"Te": 53, "Cu": 28, "Zn": 14}}, {"branches": 3, "range_cm-1": [209, 223], "kinetic_energy_percent": {"Ge": 70, "Te": 28}}], "zero_point_energy_meV_per_atom": 24.5, "vibrational_free_energy_meV_per_atom": {"50 K": 23, "100 K": 17, "200 K": -8, "298 K": -44, "600 K": -199, "1000 K": -465}, "vibrational_entropy_J_per_K_mol_atoms": {"50 K": 6.4, "100 K": 16.3, "200 K": 30.8, "298 K": 40.2, "600 K": 57.2, "1000 K": 69.9}, "isochoric_heat_capacity_J_per_K_mol_atoms": {"50 K": 10.2, "100 K": 18.2, "200 K": 22.9, "298 K": 24.0, "600 K": 24.7, "1000 K": 24.9}, "isochoric_specific_heat_at_298_K_J_per_g_K": 0.247, "mean_on_site_force_constant_N_per_m": {"Cu": 74, "Zn": 91, "Ge": 150, "Te": 130}, "rms_displacement_along_one_axis_at_298_K_Å": {"Cu": 0.125, "Zn": 0.122, "Ge": 0.1, "Te": 0.103}, "rms_displacement_along_one_axis_at_0_K_Å": {"Cu": 0.051, "Zn": 0.049, "Ge": 0.043, "Te": 0.039}, "rms_displacement_by_axis_at_298_K_Å": {"Cu": {"c": 0.124, "perpendicular to c": 0.125}, "Zn": {"c": 0.121, "perpendicular to c": 0.122}, "Ge": {"c": 0.099, "perpendicular to c": 0.101}, "Te": {"c": 0.103, "perpendicular to c": 0.103}}}, "ground_state": {"method": "r²SCAN+rVV10", "program": "dft", "energy_above_hull_meV_per_atom": 11, "magnetic_order": "none"}, "notes_on_the_results": {"notes": ["The zone's boundary is listed only where a wave doubles the cell. The softest mode there has 62% of its kinetic energy on Te, 21% on Cu and 16% on Zn, and moves the atoms mostly perpendicular to c. Cu moves furthest.", "It's calculated as a metal, without LO–TO splitting, so if the real crystal has a gap, the top of each band of modes may be too low."]}, "run_times": {"this_property": ["r²SCAN+rVV10 single point, 59 runs: from 17 s (8 atoms, 576 k-points) to 84 s (16 atoms, 288 k-points) on 16 vCPUs (AMD EPYC), summing to 59 min.", "phonopy, phonon spectrum and thermal properties from given force constants (8 atoms): 2 s on 4 vCPUs (Intel Xeon).", "phonopy, phonon density of states from given force constants (8 atoms): 1 s on 4 vCPUs (Intel Xeon).", "phonopy, phonon dispersion from given force constants (8 atoms): 1 s on 4 vCPUs (Intel Xeon).", "Together these used 16 vCPU-hours."]}}